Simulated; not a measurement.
{"formula": "ZnCr2O4", "space_group": "Fd-3m", "property": "the elastic constants, and the bulk, shear and Young's moduli", "method": {"name": "small strains, starting from the crystal as relaxed in r²SCAN", "program": "VASP 6.6.1", "run_in": "r²SCAN", "as_run": ["VASP strained the relaxed crystal, in r²SCAN."], "in_general": "The cell is strained slightly along each independent direction, its atoms are relaxed, and the elastic constants are read from the stresses, in the ground state's own method and magnetic order. The moduli are Hill's means for a dense polycrystal at 0 K. They say how a perfect crystal gives at first, and nothing of when it yields or breaks. Our DFT code, VASP or ABINIT gives the forces and stresses, and our own scripts fit the constants to them. Outside our DFT code they also relax the atoms, and they correct VASP's stress for its cutoff."}, "notes": ["VASP strained the relaxed crystal, in r²SCAN."], "structure": {"origin_choice": 2, "cell": {"a": 8.323}, "sites": [["Zn", "8a", 0.125, 0.125, 0.125], ["Cr", "16d", 0.5, 0.5, 0.5], ["O", "32e", 0.2613, 0.2613, 0.2613]], "relaxed_in": "r²SCAN", "starting_structure": "a measured one from the Crystallography Open Database"}, "values": {"bulk_modulus_in_GPa": 198, "shear_modulus_in_GPa": 77, "Young's_modulus_in_GPa": 205}, "notes_on_the_results": {"notes": ["Elastic constants in GPa (atoms relaxed under strains of about 1%, averaged over magnetic domains): C₁₁ = 277, C₁₂ = 158, C₄₄ = 91.8.", "A polycrystal, by Hill's mean: bulk modulus 198 GPa, shear modulus 77.2 GPa, Young's modulus 205 GPa, Poisson's ratio 0.33."]}, "run_times": {"this_calculation": ["The learned potential PET-OMat, finite-difference Hessian to precondition DFT's relaxation, 5 runs (28 atoms): 12 to 17 s each on 4 vCPUs (AMD EPYC), summing to 73 s.", "VASP, r²SCAN relaxation in a fixed cell for the elastic constants, 2 runs (28 atoms, 64 k-points, spin-polarised, 4 steps): 34 to 40 min each on 32 vCPUs (AMD EPYC).", "VASP, r²SCAN relaxation in a fixed cell for the elastic constants, 3 runs (28 atoms, 64 k-points, spin-polarised, 3 steps): 33 to 40 min each on 16 vCPUs (AMD EPYC), summing to 1.8 h.", "Together these used 68 vCPU-hours."]}}